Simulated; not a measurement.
{"formula": "K5NbO5", "space_group": "C2/c", "property": "relaxed structure and formation energy", "method": {"name": "r²SCAN", "program": "dft", "known_error": "On oxides and halides in our tests, it missed measured formation enthalpies by 0.07 eV per atom and volumes by 1% on average. Its competing phases and elements may have used any of our builds. Put on one zero, their energies agreed within 0.13 meV per atom in nine of ten, but about one magnetic run in fifty ended in another state."}, "notes": ["A learned potential took the relaxation's first steps, and DFT finished it. No distortion of lower symmetry was looked for, except any that an order of spins or orbitals brings, so the crystal may be unstable against one.", "The hull is built from a list of measured and predicted phases of these elements, in the same method. Most of those were relaxed by a learned potential and then loosely by DFT, which in a few left the potential's cell as it was.", "In our tests the cohesive energies of 22 transition metals missed by 0.4 eV per atom on average, and a compound carries its elements' errors in proportion.", "A label such as K1 counts that element's sites, in the structure's order.", "The formation energy is relative to bcc K, bcc Nb and O₂ molecules.", "In a wide-gap oxide of Ti, V, Nb, Ta, Mo or W, the gap in r²SCAN is typically 0 to 15% below the measured edge of absorption, by our tests."], "values": {"formation_energy_eV_per_atom": -2.077, "energy_above_hull_meV_per_atom": 0, "cohesive_energy_eV_per_atom": 4.34, "band_gap_eV": 3.23, "gap_is_direct": false, "least_direct_gap_eV": 3.25, "density_g_per_cm3": 3.0, "volume_Å3_per_atom": 18.52, "magnetic_order": "none", "dimensions_of_bonding": 3, "is_polar": false, "nearest_neighbours_Å": {"Nb–O": 1.92, "K–O": 2.55}, "neighbours": {"K1": "5 O (2 at 2.55, 2 at 2.66 and 1 at 2.81 Å)", "K2": "5 O at 2.56 to 2.87 Å", "K3": "6 O at 2.60 to 3.43 Å and 2 K at 3.14 and 3.18 Å [1 more O at 4.00 Å]", "Nb": "5 O (3 at 1.92 and 2 at 2.01 Å) [NbO₅ trigonal bipyramid]", "O1 and O2": "1 Nb at 1.92 to 2.01 Å and 5 K at 2.55 to 2.82 Å", "O3": "1 Nb at 1.92 Å and 6 K at 2.66 to 3.43 Å"}, "shortest_distances_of_other_pairs_Å": {"K–Nb": 3.52}, "lowest_mixture_of_other_formulas": [{"formula": "K3NbO4", "space_group": "P-1", "share_of_atoms": 0.727, "formation_energy_eV_per_atom": -2.393, "structure_is_by_analogy": true}, {"formula": "K2O", "space_group": "Fm-3m", "share_of_atoms": 0.273, "formation_energy_eV_per_atom": -1.167, "structure_is_from": "the Materials Project"}], "energy_above_that_mixture_meV_per_atom": -19}, "structure": {"cell": {"a": 6.88, "b": 11.464, "c": 10.866, "beta": 108.07}, "sites": [["K", "4e", 0, 0.0647, 0.25], ["K", "8f", 0.1074, 0.1383, 0.5436], ["K", "8f", 0.1273, 0.4044, 0.0947], ["Nb", "4e", 0, 0.6518, 0.25], ["O", "4e", 0, 0.8193, 0.25], ["O", "8f", 0.154, 0.351, 0.6201], ["O", "8f", 0.218, 0.433, 0.8713]], "relaxed_in": "r²SCAN", "before_relaxation": {"source": "a guess, made by putting other elements into another crystal's structure, and relaxing or resizing it with learned potentials", "space_group": "C2/c", "cell": {"a": 6.909, "b": 11.324, "c": 10.965, "beta": 107.93}, "sites": [["K", "4e", 0, 0.068, 0.25], ["K", "8f", 0.1127, 0.1371, 0.5455], ["K", "8f", 0.1326, 0.4015, 0.0914], ["Nb", "4e", 0, 0.6519, 0.25], ["O", "4e", 0, 0.8205, 0.25], ["O", "8f", 0.1525, 0.3526, 0.6202], ["O", "8f", 0.2212, 0.4297, 0.8711]]}}, "notes_on_the_results": {"notes": ["Learned potentials relaxed some other structures of this formula and put them higher, and DFT didn't calculate them. The nearest is in space group C2/m, and is estimated to lie about 155 meV per atom higher.", "The relaxed crystal is itself among the listed phases, one built by analogy with a form of Na₅NbO₅.", "No moments survive from a start with parallel spins.", "The band gap is indirect, from a point near k = (0.56, 0, −0.57) to Γ. The least direct gap lies at Γ. Here k is in the reciprocal axes of the conventional cell."]}, "run_times": {"relaxation_and_ground_state": ["The learned potential PET-MAD, first guess at the structure, which DFT may not use (22 atoms): 12 s on 4 vCPUs (Intel Xeon).", "r²SCAN single point (22 atoms, 24 k-points, spin-polarised): 20 s on 4 vCPUs (Intel Xeon).", "r²SCAN single point (22 atoms, 96 k-points): 13 s on 16 vCPUs (Intel Xeon).", "r²SCAN relaxation (22 atoms, 24 k-points, 5 steps): 9 s on 16 vCPUs (Intel Xeon).", "r²SCAN single point with band energies, 2 runs (22 atoms, 24 k-points): 6 s (bands at 29 k-points) and 15 s (bands at 77 k-points) on 16 vCPUs (Intel Xeon).", "Together these used 14 vCPU-minutes."]}}